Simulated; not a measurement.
{"formula": "MgSnSb2", "space_group": "I-42d", "property": "self-trapping of a carrier as a small polaron", "of": {"carrier": "electron"}, "method": {"name": "r²SCAN+rVV10 supercell at one k-point, searched from several distortions in PBEsol, with the carrier's self-interaction avoided by taking its energy from an orbital of the distorted, neutral cell and its forces from a run with a twentieth of it", "program": "VASP 6.6.1, with our DFT code for the permittivities", "known_error": "In 34 cases in oxides and halides, of which only three were free holes, it agreed with measurement on whether a carrier traps itself."}, "notes": ["A starting distortion around a single atom was calculated for Sn, and for no other element.", "The values leave out spin–orbit coupling.", "The remaining notes are on the crystal's structure and ground state.", "Without spin–orbit coupling, a narrow gap in r²SCAN+rVV10 of a compound of Sb, Te, Hg or Tl can be too wide as well as too narrow.", "With spin–orbit coupling a gap in r²SCAN+rVV10 is usually too narrow, so it needn't be nearer the real one than the gap without."], "structure": {"cell": {"a": 6.538, "c": 12.842}, "sites": [["Mg", "4a", 0, 0, 0], ["Sn", "4b", 0, 0, 0.5], ["Sb", "8d", 0.249, 0.25, 0.125]], "relaxed_in": "r²SCAN+rVV10", "starting_structure": "a calculated one, made by putting other elements into a structure from the Materials Project or the Crystallography Open Database and relaxing it with the learned potential PET-OMat"}, "values": {"trapping_energy_eV": 0.0}, "ground_state": {"method": "r²SCAN+rVV10", "program": "our DFT code", "energy_above_hull_meV_per_atom": 22, "magnetic_order": "none"}, "notes_on_the_results": {"notes": ["The supercell has 48 atoms, and its images lie 12.2 Å apart. In that cell, at one mean-value k-point, away from Γ, VASP relaxed one starting distortion with PBEsol, in which it never bound the electron, and then that one with r²SCAN+rVV10. In r²SCAN+rVV10, at that k-point, the undistorted cell's lowest empty orbital is 61% on Sb and 35% on Sn, counting only what lies within spheres about the atoms, which would miss much of it if it is s-like.", "No self-trapped electron was found. From the likeliest starting structure it spread too far to count as localised in both functionals, even when the forces that it exerts on the atoms were artificially increased. So the trapping energy is given as 0. A large polaron, wider than the cell, isn't ruled out."]}, "run_times": {"this_property": ["Our DFT code, r²SCAN single point, 2 runs (8 atoms): 6 s (32 k-points) and 10 s (147 k-points) on 4 vCPUs.", "Our DFT code, r²SCAN single point with band energies, 2 runs (8 atoms, 75 k-points): 9 s (bands at 3 k-points) and 23 s (bands at 61 k-points) on 4 vCPUs (Intel Xeon 6975P-C).", "Our DFT code, r²SCAN DFPT Γ-point phonons, permittivity and Born charges with their ground state (8 atoms, 75 k-points, further k-points of its own for the field's response): 1.9 min on 4 vCPUs (AMD EPYC 9R45).", "pydefect, finite-size charge corrections, 2 runs: 2 to 3 s each on 4 vCPUs (AMD EPYC)."]}}